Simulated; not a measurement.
{"formula": "Ag2HfS3", "space_group": "Cmce", "property": "electronic permittivity and Born charges", "method": {"name": "HSE06 perturbation theory, with the ions held, on the structure from r²SCAN", "program": "dft", "known_error": "In our tests of HSE06 on 19 crystals without moments, the electronic permittivity was typically 2% from the measured one, and at worst 35% too low."}, "notes": ["The indices and the reflectance, at normal incidence, hold well below the gap and above the vibrations, and the polarisability is by Clausius and Mossotti's relation. A single permittivity is a mean over directions, and the single index and the reflectance follow from the mean electronic permittivity. The principal indices are listed lowest first, and the birefringence is their spread.", "Tensors have x along a and y in the plane of a and b, and a Born tensor is that of the atom at its site's listed position, with a row for each direction of the field. An element's sites are numbered in the structure's order.", "The structure's stability wasn't tested in HSE06.", "The values leave out spin–orbit coupling.", "The remaining notes are on the crystal's structure and ground state.", "r²SCAN puts Cu's and Ag's filled d levels too high, so such a compound's gap is typically 0.6 to 1.1 eV too narrow, and can close."], "caution": "Some of these results are doubtful; see the notes after them.", "structure": {"cell": {"a": 11.469, "b": 6.66, "c": 12.773}, "sites": [["Ag", "8e", 0.25, 0.1003, 0.25], ["Ag", "8f", 0, 0.0245, 0.1842], ["Hf", "8d", 0.337, 0, 0], ["S", "8f", 0, 0.1137, 0.623], ["S", "16g", 0.174, 0.1727, 0.8962]], "relaxed_in": "r²SCAN", "starting_structure": "a measured one from the Crystallography Open Database"}, "values": {"electronic_permittivity": 7.97, "refractive_index": 2.82, "principal_refractive_indices": [2.718, 2.868, 2.881], "birefringence": 0.164, "reflectance_below_the_gap": 0.227, "electronic_polarisability_Å3_per_formula_unit": 20.4, "electronic_permittivity_tensor": [[7.39, 0, 0], [0, 8.22, 0], [0, 0, 8.3]], "born_charges_e": [{"site": "Ag1", "mean": 1.2, "tensor": [[0.83, 0, 0.14], [0, 1.49, 0], [0.16, 0, 1.29]]}, {"site": "Ag2", "mean": 1.23, "tensor": [[1.02, 0, 0], [0, 1.27, -0.01], [0, -0.08, 1.42]]}, {"site": "Hf", "mean": 5.7, "tensor": [[5.98, 0, 0], [0, 6.01, 0.2], [0, 0.32, 5.11]]}, {"site": "S1", "mean": -2.72, "tensor": [[-3.55, 0, 0], [0, -1.72, -0.9], [0, -0.59, -2.88]]}, {"site": "S2", "mean": -2.71, "tensor": [[-2.14, 0.68, -0.59], [0.79, -3.52, -0.45], [-0.62, -0.53, -2.47]]}]}, "ground_state": {"method": "r²SCAN", "program": "dft", "energy_above_hull_meV_per_atom": 7, "magnetic_order": "none"}, "notes_on_the_results": {"notes": ["Those differ slightly, which adds to the error of any difference between the runs, and can by itself fail a check.", "The field's first k-mesh was too coarse, so HSE06's response is from a finer one.", "Where the gap without exact exchange is narrow or closed, as it is here, HSE06's electronic permittivity can be far off."]}, "run_times": {"this_property": ["HSE06 single point (24 atoms, 8 k-points): 20 s on 16 vCPUs (AMD EPYC).", "HSE06 DFPT permittivity and Born charges with their ground state (24 atoms, 8 k-points): 31 min on 16 vCPUs (AMD EPYC).", "r²SCAN DFPT permittivity and Born charges with their ground state (24 atoms, 8 k-points): 2.4 min on 16 vCPUs (AMD EPYC).", "r²SCAN DFPT permittivity and Born charges with their ground state (24 atoms, 32 k-points, further k-points of its own for the field's response): 69 s on 16 vCPUs (AMD EPYC).", "HSE06 DFPT permittivity and Born charges with their ground state (24 atoms, 63 k-points, further k-points of its own for the field's response): 8.3 min on 32 vCPUs (AMD EPYC).", "Together these used 14 vCPU-hours."]}}